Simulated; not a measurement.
{"formula": "FeNi3", "space_group": "Pm-3m", "property": "the elastic constants, and the bulk, shear and Young's moduli", "method": {"name": "small strains, starting from the crystal as relaxed in vdW-DF-cx", "program": "VASP 6.6.1", "run_in": "vdW-DF-cx", "as_run": ["VASP strained the relaxed crystal, in vdW-DF-cx."], "in_general": "The cell is strained slightly along each independent direction, its atoms are relaxed, and the elastic constants are read from the stresses, in the ground state's own method and magnetic order. The moduli are Hill's means for a dense polycrystal at 0 K. They say how a perfect crystal gives at first, and nothing of when it yields or breaks. Our DFT code, VASP or ABINIT gives the forces and stresses, and our own scripts fit the constants to them. Outside our DFT code they also relax the atoms, and they correct VASP's stress for its cutoff."}, "notes": ["VASP strained the relaxed crystal, in vdW-DF-cx."], "structure": {"cell": {"a": 3.498}, "sites": [["Fe", "1a", 0, 0, 0], ["Ni", "3c", 0, 0.5, 0.5]], "relaxed_in": "vdW-DF-cx", "starting_structure": "a measured one from the Crystallography Open Database"}, "values": {"bulk_modulus_in_GPa": 220, "shear_modulus_in_GPa": 107, "Young's_modulus_in_GPa": 276}, "notes_on_the_results": {"notes": ["Elastic constants in GPa (atoms relaxed under strains of about 2%): C₁₁ = 310, C₁₂ = 175, C₄₄ = 145.", "A polycrystal, by Hill's mean: bulk modulus 220 GPa, shear modulus 107 GPa, Young's modulus 276 GPa, Poisson's ratio 0.29."]}, "run_times": {"this_calculation": ["The learned potential PET-OMat, finite-difference Hessian to precondition DFT's relaxation, 3 runs (4 atoms): 1 s each on 4 vCPUs (AMD EPYC), summing to 3 s.", "VASP, vdW-DF-cx relaxation in a fixed cell for the elastic constants, 3 runs (4 atoms, 21×21×21 k-mesh, spin-polarised, 1 step): 2.6 to 28 min each on 16 vCPUs (Intel Xeon), summing to 55 min.", "Together these used 15 vCPU-hours."]}}